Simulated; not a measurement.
{"formula": "CsGaH4", "space_group": "Pnma", "property": "effective masses", "method": {"name": "r²SCAN without spin–orbit coupling or phonons, as the bare bands' conductivity masses, averaged over each edge's carriers at 300 K", "program": "The DFT code and BoltzTraP2 26.3.1", "known_error": "We have no test on bands as narrow as its holes', whose masses depend strongly on the functional, and whose real carriers often hop as small polarons, while in our tests the electrons' masses of 12 semiconductors were 8% off HSE06's."}, "notes": ["A carrier's mass is the harmonic mean over directions.", "The distance to the next band is the least at one k-point, among the states within 0.1 eV of the edge.", "The remaining notes are on the crystal's structure and ground state.", "The gap in r²SCAN is typically 20 to 30% too narrow, by our tests."], "values": {"electron_mass_mₑ": 0.87, "electron_masses_by_direction_mₑ": {"along c": 0.76, "along b": 0.89, "along a": 0.97}, "electron_density_of_states_mass_mₑ": 0.8, "effective_density_of_conduction_states_at_300_K_per_cm3": 1.8e+19, "conduction_bottom_at": "Γ", "distance_to_the_next_conduction_band_eV": 0.31, "hole_mass_mₑ": 3.9, "hole_masses_by_direction_mₑ": {"along a": 2.6, "along b": 4.0, "along c": 6.6}, "hole_density_of_states_mass_mₑ": 5.3, "effective_density_of_valence_states_at_300_K_per_cm3": 3e+20, "valence_top_at": "Γ", "distance_to_the_next_valence_band_eV": 0.0}, "structure": {"cell": {"a": 9.974, "b": 5.839, "c": 7.95}, "sites": [["Cs", "4c", 0.1966, 0.25, 0.1517], ["Ga", "4c", 0.0405, 0.25, 0.704], ["H", "4c", 0.1323, 0.25, 0.5416], ["H", "4c", 0.3853, 0.25, 0.8385], ["H", "8d", 0.0735, 0.0298, 0.815]], "relaxed_in": "r²SCAN", "starting_structure": "a calculated one from the Open Quantum Materials Database"}, "ground_state": {"method": "r²SCAN", "program": "dft", "energy_above_hull_meV_per_atom": 0, "magnetic_order": "none"}, "run_times": {"this_property": ["r²SCAN single point with band energies, 5 runs (24 atoms, 24 k-points): from 9 s (bands at 30 k-points) to 27 s (bands at 320 k-points) on 16 vCPUs (AMD EPYC), summing to 99 s.", "BoltzTraP2, band interpolation and Boltzmann transport (24 atoms, 11 bands, 425 irreducible k-points): 4 s on 4 vCPUs (Intel Xeon).", "Together these used 27 vCPU-minutes."]}}